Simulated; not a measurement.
{"formula": "Rb2ZnGe", "space_group": "Cmcm", "property": "effective masses", "method": {"name": "r²SCAN without spin–orbit coupling or phonons, as the bare bands' conductivity masses, averaged over each edge's carriers at 300 K", "program": "The DFT code and BoltzTraP2 26.3.1", "known_error": "In our tests against HSE06 with spin–orbit coupling, r²SCAN's mean masses were 8% off for the electrons of 12 semiconductors and 13% off for the holes of nine, which were mostly too light."}, "notes": ["A carrier's mass is the harmonic mean over directions.", "The distance to the next band is the least at one k-point, among the states within 0.1 eV of the edge.", "Coordinates of k are in the reciprocal axes of the conventional cell."], "structure": {"cell": {"a": 10.972, "b": 7.903, "c": 6.402}, "sites": [["Rb", "8g", 0.1667, 0.3519, 0.25], ["Zn", "4a", 0, 0, 0], ["Ge", "4c", 0, 0.7736, 0.25]], "relaxed_in": "r²SCAN", "starting_structure": "a calculated one from the Alexandria database"}, "values": {"electron_mass_mₑ": 0.49, "electron_masses_by_direction_mₑ": {"along a": 0.43, "along c": 0.5, "along b": 0.55}, "electron_density_of_states_mass_mₑ": 0.63, "effective_density_of_conduction_states_at_300_K_per_cm3": 1.3e+19, "conduction_bottom_at": "near k = (0, 0.07, 0)", "distance_to_the_next_conduction_band_eV": 0.0, "hole_mass_mₑ": 1.5, "hole_masses_by_direction_mₑ": {"along a": 1.1, "along c": 1.2, "along b": 3.5}, "hole_density_of_states_mass_mₑ": 1.8, "effective_density_of_valence_states_at_300_K_per_cm3": 6.2e+19, "valence_top_at": "zone-boundary point k = (1, 0, 0)", "distance_to_the_next_valence_band_eV": 0.67}, "ground_state": {"method": "r²SCAN", "program": "dft", "energy_above_hull_meV_per_atom": 0, "magnetic_order": "none"}, "notes_on_the_results": {"notes": ["The remaining notes are on the crystal's structure and ground state.", "At its size, the gap in r²SCAN is typically 20 to 40% too narrow, by our tests, and can be under half the real one."]}, "run_times": {"this_property": ["r²SCAN single point with band energies, 3 runs (8 atoms, 105 k-points): from 7 s (bands at 1 k-point) to 21 s (bands at 42 k-points) on 4 vCPUs, summing to 44 s.", "r²SCAN single point with band energies, 4 runs (8 atoms, 105 k-points): from 5 s (bands at 252 k-points) to 23 s (bands at 232 k-points) on 16 vCPUs, summing to 52 s.", "BoltzTraP2, band interpolation and Boltzmann transport (8 atoms, 5 bands, 573 irreducible k-points): 22 s on 4 vCPUs (Intel Xeon).", "Together these used 18 vCPU-minutes."]}}